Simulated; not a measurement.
{"formula": "Ag3OF", "space_group": "C2/m", "property": "optical response and colour of a metal", "method": {"name": "r²SCAN", "program": "dft", "known_error": "In our tests on 21 metals, its reflectance near 633 nm missed the measured one by 4 percentage points in the median, but by 19 to 28 in copper, TiN and AuAl₂, and in an earlier test by 38 in VN."}, "notes": ["The spectrum is that of independent particles, without local fields or spin–orbit coupling. The free electrons' damping isn't calculated, but taken as 0.1 eV. The transitions between bands are smeared by 0.1 eV, and their lifetimes, which would smooth peaks and dips, are left out.", "A reflectance is a flat surface's at normal incidence, and the colour is that of its mirror reflection in daylight. They and ε are means over polarisations. The film is free-standing and has that mean ε, and the sunlight is AM1.5G. The sphere is far smaller than the wavelength, and a value for a range is a mean over photon energy.", "r²SCAN puts the filled d bands of Ag too high, so any transitions from them begin too low, in a true metal by some tenths of an eV.", "The remaining notes are on the crystal's structure and ground state.", "r²SCAN puts Cu's and Ag's filled d levels too high, so such a compound's gap is typically 0.8 to 1.5 eV too narrow, and can close."], "caution": "Some of these results are doubtful; see the notes after them.", "structure": {"cell": {"a": 11.05, "b": 4.446, "c": 6.892, "beta": 118.45}, "sites": [["Ag", "4i", 0.0616, 0, 0.3443], ["Ag", "4i", 0.3257, 0, 0.3391], ["Ag", "4i", 0.3448, 0, 0.872], ["O", "4i", 0.4624, 0, 0.6941], ["F", "4i", 0.1736, 0, 0.9711]], "relaxed_in": "r²SCAN", "starting_structure": "a calculated one from the Alexandria database"}, "values": {"unscreened_plasma_energy_of_free_electrons_eV": null, "polarisation_of_plasmon_and_onset": "none, as they are those of the mean ε", "lowest_plasmon_eV": null, "interband_onset_eV": 0.54, "reflectance_percent": {"450 nm": 27, "550 nm": 25, "633 nm": 26, "650 nm": 27}, "permittivity_at_633_nm": {"ε1": 6.8, "ε2": 4.7}, "interband_ε2": {"0.5 eV": 0.62, "0.75 eV": 2.4, "1 eV": 2.0, "1.25 eV": 2.6, "1.5 eV": 3.9, "2 eV": 4.6, "3 eV": 5.8, "5 eV": 4.3}, "colour_CIELAB": {"L*": 58, "a*": 2, "b*": -2, "C*": 2}, "sunlight_absorbed_by_an_opaque_piece_percent": 73, "daylight_through_a_10_nm_film_percent": 60, "width_of_hyperbolic_range_eV": 0.0, "absorption_of_a_small_sphere_in_water_um2_per_um3": {"400 to 700 nm": 9.9, "700 to 1350 nm": 2.9}, "mean_interband_ε2_from_800_to_2500_nm": 2.4}, "ground_state": {"method": "r²SCAN", "program": "dft", "energy_above_hull_meV_per_atom": 62, "magnetic_order": "none"}, "notes_on_the_results": {"notes": ["In this method it is a semimetal, whose few free carriers depend on how the Fermi level is smeared. Their plasma energy comes out about 0.6 eV (0.7 at 9° from c, 0.6 along b and 0.4 nearly perpendicular to the bc plane), which is too rough to count as a value, and the plasmon gets none either.", "Up to 8 eV, the mean ε₂ of the transitions between bands has local peaks of 5.8 at 1.8 eV and 7.2 at 3.2 eV. It first reaches 1 at 0.54 eV.", "At 633 nm, depending on the polarisation, the reflectance runs from 22 to 29%, a contrast of 7 points.", "The absorption of a small sphere of it in water has no strong, clear peak between 0.5 and 5 eV, but rises to 47 μm² per μm³ by 5 eV. The sphere's plasmon needs ε₁ near −3.5 and a small ε₂."]}, "run_times": {"this_property": ["r²SCAN single point with independent-particle optics (10 atoms, 420 k-points, 210-point k-mesh for the optics, 117 bands, k·p interpolation between the k-points): 28 s on 16 vCPUs (AMD EPYC)."]}}